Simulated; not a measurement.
{"formula": "MoPd9Cu2", "space_group": "P4/mmm", "property": "optical response and colour of a metal", "method": {"name": "r²SCAN", "program": "dft", "known_error": "In our tests on 21 metals, its reflectance near 633 nm missed the measured one by 4 percentage points in the median, but by 19 to 28 in copper, TiN and AuAl₂, and in an earlier test by 38 in VN."}, "notes": ["The spectrum is that of independent particles, without local fields or spin–orbit coupling. The free electrons' damping isn't calculated, but taken as 0.1 eV. The transitions between bands are smeared by 0.1 eV, and their lifetimes, which would smooth peaks and dips, are left out.", "A reflectance is a flat surface's at normal incidence, and the colour is that of its mirror reflection in daylight. They and ε are means over polarisations. The film is free-standing and has that mean ε, and the sunlight is AM1.5G. The sphere is far smaller than the wavelength, and a value for a range is a mean over photon energy.", "The lowest plasmon is taken as the first energy at which ε₁ rises through zero with an ε₂ under 2, or under 5 if that zero is sharp. The strongest peak of energy loss can lie far higher. Over 8 eV ε₁ often grazes zero, so the plasmon can be many eV wide, and another zero could have counted. Its energy hasn't been tested against measurement."], "values": {"unscreened_plasma_energy_of_free_electrons_eV": 3.61, "least_unscreened_plasma_energy_over_polarisations_eV": 3.26, "polarisation_of_plasmon_and_onset": "across c", "lowest_plasmon_eV": 8.21, "interband_onset_eV": null, "reflectance_percent": {"450 nm": 66, "550 nm": 65, "633 nm": 68, "650 nm": 68}, "permittivity_at_633_nm": {"ε1": -12, "ε2": 27}, "interband_ε2": {"0.5 eV": 122, "0.75 eV": 84, "1 eV": 67, "1.25 eV": 52, "1.5 eV": 39, "2 eV": 26, "3 eV": 14, "5 eV": 5.4}, "plasmonic_quality_−ε1/ε2_at_633_nm": 0.46, "colour_CIELAB": {"L*": 85, "a*": 1, "b*": 0, "C*": 1}, "sunlight_absorbed_by_an_opaque_piece_percent": 30, "daylight_through_a_10_nm_film_percent": 17, "width_of_hyperbolic_range_eV": 0.0, "absorption_of_a_small_sphere_in_water_um2_per_um3": {"400 to 700 nm": 12, "700 to 1350 nm": 3.0}, "mean_interband_ε2_from_800_to_2500_nm": 69}, "structure": {"cell": {"a": 3.873, "c": 11.527}, "sites": [["Mo", "1a", 0, 0, 0], ["Pd", "1c", 0.5, 0.5, 0], ["Pd", "2e", 0, 0.5, 0.5], ["Pd", "2h", 0.5, 0.5, 0.3327], ["Pd", "4i", 0, 0.5, 0.1656], ["Cu", "2g", 0, 0, 0.3382]], "relaxed_in": "r²SCAN", "starting_structure": "a calculated one from the Alexandria database"}, "ground_state": {"method": "r²SCAN", "program": "dft", "energy_above_hull_meV_per_atom": 44, "magnetic_order": "none"}, "notes_on_the_results": {"notes": ["The free electrons' plasma energy is 3.61 eV (3.8 across c and 3.3 along c). The plasmon is given for light polarised across c, where the crystal conducts best. With the transitions between bands, the lowest plasmon lies at 8.21 eV, where that polarisation's ε₁ rises through zero and ε₂, with the free electrons' part, is 1.8.", "For light polarised across c, the ε₂ of the transitions between bands is already over 1 at 0.3 eV, the lowest energy that is looked at, so no onset is given. A clear window, in which it stays under 1 just above the plasmon, is looked for only where the plasmon lies under 5 eV.", "The absorption of a small sphere of it in water has no strong, clear peak between 0.5 and 5 eV, but rises to 98 μm² per μm³ by 5 eV. The sphere's plasmon needs ε₁ near −3.5 and a small ε₂.", "From 1.16 eV to 1.27 eV, ε₁ is negative for one polarisation and positive for another. But to count as hyperbolic it has to be larger in size than ε₂ in both, and no such range is 0.05 eV wide. Within that stretch it comes nearest at 1.20 eV, where ε is −24 + 56i across c and 1.4 + 52i along c."]}, "run_times": {"this_property": ["r²SCAN single point with independent-particle optics (12 atoms, 384 k-points, 192-point k-mesh for the optics, 213 bands, k·p interpolation between the k-points): 3.9 min on 4 vCPUs (Intel Xeon)."]}}